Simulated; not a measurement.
{"formula": "Mg10Si3O14F4", "space_group": "Pnnm", "property": "spin–orbit splittings at the band edges", "method": {"name": "r²SCAN with spin–orbit coupling", "program": "dft", "known_error": "In our tests on 11 semiconductors with no atom heavier than tellurium, r²SCAN's split-off energies were typically 5% under the measured ones (in Carrier and Wei, arXiv:cond-mat/0403409), while its gaps are usually too narrow, and its spin splittings have had only one test against measurement (Sakano et al., arXiv:1205.3005)."}, "notes": ["The bands, and so the gap, were made self-consistent with spin–orbit coupling, with no atom moved.", "The crystal has an inversion, which with time reversal keeps every level twofold, so no band's spins are split.", "Coordinates of k are in the reciprocal axes of the conventional cell.", "The remaining notes are on the crystal's structure and ground state.", "The measured crystal that matches it was made under high pressure, and may be only metastable at normal pressure.", "The gap in r²SCAN is typically 20 to 30% too narrow, by our tests."], "structure": {"cell": {"a": 5.031, "b": 13.944, "c": 8.629}, "sites": [["Mg", "4e", 0, 0, 0.3464], ["Mg", "4f", 0, 0.5, 0.3166], ["Mg", "4g", 0.3356, 0.1707, 0], ["Mg", "8h", 0.1519, 0.8244, 0.1797], ["Si", "2a", 0, 0, 0], ["Si", "4g", 0.0087, 0.3757, 0], ["O", "4g", 0.0074, 0.2563, 0], ["O", "4g", 0.2873, 0.5796, 0], ["O", "4g", 0.3076, 0.9192, 0], ["O", "8h", 0.1461, 0.0732, 0.1458], ["O", "8h", 0.1711, 0.4097, 0.1585], ["F", "8h", 0.0073, 0.2575, 0.3352]], "relaxed_in": "r²SCAN", "starting_structure": "a measured one from the Crystallography Open Database"}, "values": {"r²SCAN_gap_without_the_coupling_eV": 5.9, "r²SCAN_gap_with_the_coupling_eV": 5.9, "valence_top_at": "near k = (0.17, 0.17, 0.5)", "conduction_bottom_at": "Γ", "valence_spin_splitting_meV": 0, "valence_spin_splitting_coefficient_α_eV_Å": 0, "conduction_spin_splitting_meV": 0, "conduction_spin_splitting_coefficient_α_eV_Å": 0}, "ground_state": {"method": "r²SCAN", "program": "dft", "energy_above_hull_meV_per_atom": 36, "magnetic_order": "none"}, "notes_on_the_results": {"notes": ["Without the coupling, neither edge is a threefold level that lies clear of the other bands, so no split-off energy is given."]}, "run_times": {"this_property": ["r²SCAN+SOC single point with band energies (62 atoms, 16 k-points, with a search for the band edges over many further k-points): 47 s on 16 vCPUs (AMD EPYC)."]}}